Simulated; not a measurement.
{"formula": "SrRh2Zn3", "space_group": "P6/mmm", "property": "orbital make-up of the electronic states", "method": {"name": "r²SCAN, with Löwdin's projections of the states", "program": "our DFT code", "known_error": "In our tests on 61 crystals, our DFT code and VASP agreed within 0.05 eV on a centre and 1 point on a share nine times in ten, but another choice of orbitals often changes a share by 10 to 60% of itself, and typically moves a centre by 0.1 eV, or by 0.3 for an early metal's d and 0.7 for a metal's p."}, "notes": ["Our DFT code projects the states on free atoms' orbitals, made orthogonal by Löwdin's method, and our own script averages over energy, so counts and shares are approximate.", "A shell's centre is the mean energy of the middle 80% of its filled states, over all its element's atoms, and its marks are the means around their 10% and 90% points. Its count includes its share of the bonds, so a formally empty shell has one too.", "In our tests against measurement (in arXiv:1505.05245 and arXiv:2007.11150), r²SCAN put the d states of Zn and Cd 1.6 to 3.2 eV too high.", "Energies are from the Fermi level, and states are counted down to −12 eV, or −17 for Zn 3d. A shell may have gaps between its marks, so its centre is a mean and needn't be a level. Weight in a distant band can pull a mark far out, and the centre too.", "Densities of states are of both spins, and are converged to about 5%, except beside narrow peaks and in dips. Those at the Fermi level are averaged over about 0.1 eV, so beside a steep edge they take in its tail.", "The rest of the states lies in shells that aren't named, such as most elements' outer s, or in no orbital, as between the atoms. Most metals' empty p shells aren't projected on, so their neighbours' counts and shares take in part of that weight.", "The empty d shell of Sr is projected on for the shares, and not for the counts.", "The d shell of Sr is wide enough to take in part of the neighbours' states, so its weight at the Fermi level can be too high."], "values": {"filled_shells": {"Rh 4d": {"electrons_per_atom": 8.9, "centre_eV": -1.86, "lower_mark_eV": -3.8, "upper_mark_eV": -0.6}, "Zn 3d": {"electrons_per_atom": 10.0, "centre_eV": -7.07, "lower_mark_eV": -7.4, "upper_mark_eV": -6.7}}, "states_at_the_fermi_level_per_eV_per_atom": 0.22, "mean_states_per_eV_per_atom_in_ranges_from_the_fermi_level": {"−1.5 to 0 eV": 0.93, "−0.3 to 0 eV": 0.38, "0 to 0.3 eV": 0.2, "0 to 1.5 eV": 0.4}, "shares_at_the_fermi_level_percent": {"Rh 4d": 52, "Sr 4d": 12, "Zn 3d": 1, "the rest": 35}, "states_at_the_fermi_level_per_eV_per_atom_of_its_element": {"Sr 4d": 0.15, "Rh 4d": 0.34, "Zn 3d": 0.007}}, "structure": {"cell": {"a": 5.599, "c": 3.935}, "sites": [["Sr", "1a", 0, 0, 0], ["Rh", "2c", "1/3", "2/3", 0], ["Zn", "3g", 0.5, 0, 0.5]], "relaxed_in": "r²SCAN", "starting_structure": "a calculated one from the Alexandria database"}, "ground_state": {"method": "r²SCAN", "program": "our DFT code", "energy_above_hull_meV_per_atom": 0, "magnetic_order": "none"}, "notes_on_the_results": {"notes": ["Within 1.5 eV of the Fermi level the density of states, per eV and atom and averaged over about 0.1 eV, is highest (1.31) at −1.05 eV. It stays above half of that from −2.98 to −0.73 eV, which reaches beyond those 1.5 eV. Within 1.5 eV of the Fermi level it is lowest (0.17) at +0.10 eV."]}, "run_times": {"this_property": ["Our DFT code, r²SCAN single point with density of states, 2 runs (6 atoms, 576 k-points, 3,332-point k-mesh for the density of states): 29 to 30 s each on 4 vCPUs (AMD EPYC).", "Of these, the runs added for the analysis of the shells (methods run: r²SCAN) used 2.0 vCPU-minutes.", "Of these, the runs added for the analysis of the Fermi level (methods run: r²SCAN) used 1.9 vCPU-minutes.", "A calculation may also rest on runs that weren't added for it."]}}